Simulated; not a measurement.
{"formula": "CaGa2As2", "space_group": "P6_3/mmc", "property": "point defect", "of": {"defect": "interstitial H"}, "method": {"name": "DD-RSH-CAM supercell at one k-point, with the atoms held where r²SCAN left them after a search in PBEsol, and corrected for its size", "program": "VASP 6.6.1, with our DFT code for the band gap and the permittivities, and pydefect 0.10.1 for the correction", "known_error": "Hydrogen's levels were 0.13 eV from measured ones on average in eight semiconductors."}, "notes": ["Only its likeliest places were calculated, so a lower one may have been missed. Only the nearest neighbours are listed, so longer bonds may be left out.", "A shallow level's depth isn't the hybrid's own, since the model takes its mass and permittivity from the study in r²SCAN."], "caution": "Some of these results are doubtful; see the notes after them.", "values": {"host_band_gap_eV": 0.49, "stable_charges": [0, -1], "transition_levels": [{"charges": "0/-1", "above_valence_band_eV": 0.0, "below_conduction_band_eV": 0.49, "kind": "shallow acceptor"}]}, "structure": {"cell": {"a": 3.975, "c": 16.729}, "sites": [["Ca", "2a", 0, 0, 0], ["Ga", "4f", "1/3", "2/3", 0.1769], ["As", "4f", "1/3", "2/3", 0.6153]], "relaxed_in": "r²SCAN", "starting_structure": "a guess, made by putting other elements into another crystal's structure, and relaxing or resizing it with learned potentials"}, "ground_state": {"method": "r²SCAN", "program": "our DFT code", "energy_above_hull_meV_per_atom": 0, "magnetic_order": "none"}, "notes_on_the_results": {"notes": ["Those differ slightly, which adds to the error of any difference between the runs, and can by itself fail a check.", "Charges from +1 to −1 were calculated, in a supercell of 70 atoms whose images lie 10.5 Å apart. There, at one mean-value k-point, away from Γ, VASP relaxed twelve defect structures with PBEsol, and then, with r²SCAN, the best at each charge that the defect held. A relaxation stops, often at its first step in the second functional, once it is predicted to gain under 4 meV more in the first or 8 meV in the second, and that gain is counted. One that runs out of steps may have up to 50 meV left. The size correction (after Kumagai and Oba) uses a static permittivity of 16 to 20 by axis, from our DFT code's perturbation theory with r²SCAN. That functional gives this crystal a direct gap of only 0.44 eV, so the permittivity is a rough one, from a coarse k-mesh that avoids the points of high symmetry.", "VASP then ran DD-RSH-CAM on three of the defect's structures and on the perfect cell, with the atoms held. Those are the states that were stable in r²SCAN or might become so, and the hybrid hasn't tested any other charge. The valence-band top is the perfect cell's highest level, moved by r²SCAN's step from its k-point to the true top, and the gap of 0.5 eV is DD-RSH-CAM's by our DFT code. DD-RSH-CAM's share of exact exchange falls from 100% at short range to 8% at long range, which is the inverse of the crystal's electronic permittivity, and is half way between at 0.4 Å.", "As the Fermi level rises through the gap, the defect's charge goes from 0 to −1. (0/−1) is shallow: no deeper state of its hole was found, and a hydrogen-like model with a calculated band mass of 0.15 free-electron masses binds it by under 0.01 eV. No positive state was found to be stable in the gap (though the crossing (+1/−1) lies only 0.04 eV inside the valence band).", "Counting from the valence-band top, the study from r²SCAN's energies, in HSE06's gap of 0.5 eV, has (0/−1) shallow, under 0.01 eV from the valence-band top by a hydrogen-like model.", "At a charge of −1, it has 1 Ga at 1.66 Å, and one Ga atom has moved 0.9 Å towards it.", "The remaining notes are on the crystal's structure and ground state.", "In r²SCAN, a gap as narrow as this crystal's is often half the real one, or less."]}, "run_times": {"this_property": ["Our DFT code, r²SCAN DFPT permittivity and Born charges with their ground state (10 atoms, 300 k-points, further k-points of its own for the field's response): 73 s on 16 vCPUs (Intel Xeon).", "Our DFT code, RPA@r²SCAN dielectric matrix at one q-point with its ground state (10 atoms, 4 k-points, 955 empty bands, 150 eV screening cutoff): 21 s on 16 vCPUs (Intel Xeon).", "Our DFT code, DD-RSH-CAM single point (10 atoms, 98 k-points): 86 s on 16 vCPUs (Intel Xeon).", "Our DFT code, DD-RSH-CAM's screened stand-in single point with band energies, 2 runs (10 atoms, 98 k-points): 65 s (bands at 1 k-point) and 1.8 min (bands at 3 k-points) on 16 vCPUs (Intel Xeon).", "Our DFT code, r²SCAN single point (10 atoms, 72 k-points): 11 s on 4 vCPUs (Intel Xeon).", "Our DFT code, HSE06 single point with band energies, 2 runs (10 atoms, 98 k-points): 47 s (bands at 1 k-point) and 58 s (bands at 3 k-points) on 16 vCPUs (AMD EPYC).", "Our DFT code, r²SCAN single point with band energies (10 atoms, 128 k-points, bands at 4 k-points): 11 s on 4 vCPUs (Intel Xeon).", "Our DFT code, r²SCAN DFPT permittivity and Born charges with their ground state (10 atoms, 72 k-points): 87 s on 16 vCPUs (AMD EPYC).", "Our DFT code, r²SCAN DFPT Γ-point phonons with their ground state (10 atoms, 72 k-points): 12 min on 16 vCPUs (Intel Xeon).", "pydefect, finite-size charge corrections, 14 runs: 2 to 4 s each on 4 vCPUs, summing to 33 s.", "Its runs, timed or not, include those on the perfect crystal, and the semilocal search for the defect's structures."]}}